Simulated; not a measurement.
{"formula": "Bi2Ti2O7", "space_group": "C2/m", "property": "Seebeck coefficient against doping and temperature", "of": {"carriers": "holes"}, "method": {"name": "Boltzmann equation at a constant relaxation time, on r²SCAN's bands with spin–orbit coupling", "program": "The DFT code and BoltzTraP2 26.3.1"}, "notes": ["BoltzTraP2 interpolated the bands from 236 k-points that symmetry leaves distinct, and misses further points near the edges by about 1 meV.", "Each mass is that of one parabolic band with as many holes and the same conductivity or Seebeck coefficient.", "The values without an axis are for grains of all orientations side by side. In so low a symmetry the axes are the conductivity's principal ones, which are found anew at each doping and temperature.", "While one sign of carrier conducts, the coefficient depends on how the relaxation time changes with energy, and not on its length. The second set of values has scattering in proportion to the density of states, which in doped crystals missed measurements by more, nearly always falling short, and sometimes had the wrong sign.", "The highest power factor is sought among the dopings of 10¹⁷ to 10²¹ per cm³ that give the coefficient the carriers' own sign, and leave the Fermi level within 0.5 eV of the gap.", "Doping only moves the Fermi level in the static crystal's bands, which is crude at 10²¹ per cm³. Phonon drag and polarons are left out, and whether the crystal can be so doped or so heated isn't calculated.", "The remaining notes are on the crystal's structure and ground state.", "With spin–orbit coupling a gap in r²SCAN is usually too narrow, so it needn't be nearer the real one than the gap without."], "caution": "Some of these results are doubtful; see the notes after them.", "values": {"net_doping_per_cm3": [1e+18, 1e+19, 1e+20, 1e+21], "seebeck_coefficient_microvolt_per_K": {"300 K": [630, 432, 239, 80], "600 K": [713, 515, 318, 134], "900 K": [755, 557, 359, 166]}, "seebeck_coefficient_with_scattering_by_density_of_states_microvolt_per_K": {"300 K": [583, 386, 196, 48], "600 K": [666, 468, 272, 94], "900 K": [712, 514, 317, 129]}, "seebeck_coefficient_by_axis_microvolt_per_K": {"best conducting": {"300 K": [622, 424, 230, 70], "600 K": [699, 501, 304, 119], "900 K": [739, 540, 342, 149]}, "second": {"300 K": [653, 455, 261, 98], "600 K": [741, 543, 346, 157], "900 K": [782, 584, 386, 190]}, "third": {"300 K": [640, 443, 249, 85], "600 K": [722, 524, 327, 139], "900 K": [768, 570, 372, 181]}}, "conductivity_over_relaxation_time_1e18_per_ohm_m_s": {"300 K": [0.014, 0.14, 1.4, 13], "600 K": [0.013, 0.13, 1.3, 12], "900 K": [0.011, 0.11, 1.1, 10]}, "conductivity_over_relaxation_time_by_axis_1e18_per_ohm_m_s": {"best conducting": {"300 K": [0.03, 0.3, 3.0, 24], "600 K": [0.025, 0.25, 2.5, 21], "900 K": [0.021, 0.21, 2.0, 18]}, "second": {"300 K": [0.01, 0.1, 1.0, 12], "600 K": [0.011, 0.11, 1.1, 12], "900 K": [0.011, 0.11, 1.1, 11]}, "third": {"300 K": [0.0028, 0.028, 0.28, 2.9], "600 K": [0.0028, 0.028, 0.28, 2.6], "900 K": [0.0026, 0.026, 0.25, 2.4]}}, "fermi_level_below_the_valence_band_top_eV": {"300 K": [-0.13, -0.07, 0.0, 0.11], "600 K": [-0.31, -0.19, -0.07, 0.09], "900 K": [-0.51, -0.33, -0.15, 0.06]}, "conductivity_mass_in_electron_masses": {"300 K": [2.0, 2.0, 2.0, 2.2], "600 K": [2.2, 2.2, 2.2, 2.4], "900 K": [2.5, 2.5, 2.5, 2.7]}, "seebeck_mass_in_electron_masses": {"300 K": [2.9, 2.9, 2.9, 2.8], "600 K": [2.7, 2.7, 2.7, 2.6], "900 K": [2.5, 2.5, 2.5, 2.4]}, "highest_power_factor_over_relaxation_time_1e10_W_per_m_K2_s": {"300 K": 9.9, "600 K": 22, "900 K": 29}, "doping_at_that_power_factor_per_cm3": {"300 K": 3e+20, "600 K": 7e+20, "900 K": 9e+20}, "seebeck_coefficient_at_that_power_factor_microvolt_per_K": {"300 K": 145, "600 K": 162, "900 K": 176}, "gap_of_these_bands_eV": 2.79}, "structure": {"cell": {"a": 7.598, "b": 8.203, "c": 5.18, "beta": 96.2}, "sites": [["Bi", "4g", 0, 0.2845, 0], ["Ti", "4i", 0.2391, 0, 0.4594], ["O", "2c", 0, 0, 0.5], ["O", "4i", 0.3922, 0, 0.7719], ["O", "8j", 0.2254, 0.3279, 0.7408]], "relaxed_in": "r²SCAN", "starting_structure": "a calculated one from the Alexandria database"}, "ground_state": {"method": "r²SCAN", "program": "dft", "energy_above_hull_meV_per_atom": 47, "magnetic_order": "none"}, "notes_on_the_results": {"notes": ["The bands have a gap of 2.79 eV, against a gap of 3.11 eV without spin–orbit coupling.", "Within 0.3 eV of their top, the valence bands have maxima at the zone-boundary point k = (0, 0, 0.5) (one valley). Here k is in the reciprocal axes of the conventional cell. Valleys with a barrier of under 15 meV between them count as one.", "The remaining notes are on the crystal's structure and ground state.", "Another structure of this formula, one from the Materials Project in space group Pna2_1, lies 29 meV per atom below the crystal.", "Without spin–orbit coupling, a wide gap in r²SCAN of an oxide of Bi is typically within about 10% of the measured edge of absorption."], "on_the_method": {"known_error": "In our only tests with gaps over 1 eV in r²SCAN, on three oxides and TiCoSb, whose gaps reach 2.2 eV, it fell short of all 14 measured coefficients, typically by a third."}}, "run_times": {"this_property": ["r²SCAN+SOC single point with band energies, 2 runs (11 atoms, 54 k-points): 16 s (bands at 78 k-points) and 25 s (bands at 186 k-points) on 16 vCPUs (AMD EPYC).", "BoltzTraP2, band interpolation and Boltzmann transport (11 atoms, 8 bands, 236 irreducible k-points): 4 s on 4 vCPUs (AMD EPYC).", "BoltzTraP2, band interpolation and search for valleys (11 atoms, 8 bands, 236 irreducible k-points): 2 s on 4 vCPUs (AMD EPYC).", "Together these used 11 vCPU-minutes."]}}